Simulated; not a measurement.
{"formula": "Sr2GaAlSe5", "space_group": "Cmc2_1", "property": "point defect", "of": {"defect": "F on Se's site", "site": ["Se", "4a", 0, 0.2835, 0.0216]}, "method": {"name": "r²SCAN+rVV10 supercell at one k-point, searched from several starting structures in PBEsol, corrected for its size, and set against HSE06's band edges", "program": "VASP 6.6.1, with our DFT code for the band edges and the permittivity, and pydefect 0.10.1 for the correction"}, "notes": ["Only the nearest neighbours are listed, so longer bonds may be left out.", "The remaining notes are on the crystal's structure and ground state.", "The gap in r²SCAN+rVV10 is typically 20 to 30% too narrow, by our tests."], "caution": "Some of these results are doubtful; see the notes after them.", "structure": {"cell": {"a": 3.889, "b": 18.713, "c": 12.404}, "sites": [["Sr", "4a", 0, 0.1156, 0], ["Sr", "4a", 0, 0.1231, 0.3794], ["Ga", "4a", 0, 0.4371, 0.2329], ["Al", "4a", 0, 0.2265, 0.6575], ["Se", "4a", 0, 0.0429, 0.6222], ["Se", "4a", 0, 0.2835, 0.0216], ["Se", "4a", 0, 0.3114, 0.2926], ["Se", "4a", 0, 0.3525, 0.687], ["Se", "4a", 0, 0.4956, 0.4007]], "relaxed_in": "r²SCAN+rVV10", "starting_structure": "a calculated one from the Alexandria database"}, "values": {"host_band_gap_eV": 2.27, "stable_charges": [1, 0], "transition_levels": [{"charges": "+1/0", "above_valence_band_eV": 2.24, "below_conduction_band_eV": 0.03, "kind": "shallow donor"}], "formation_energy_with_fermi_level_at_valence_band_top_eV": {"+1": -0.37, "0": 1.87, "-1": 4.67}, "formation_energy_with_fermi_level_in_mid_gap_eV": 0.76, "growth_for_these_energies": {"favours_the_defect": "most", "chemical_potentials_from_elements_at_0_K_eV": {"F": -4.88, "Se": -1.17}, "in_equilibrium_with": ["the phases into which the crystal would decompose, in its place", "solid SrSe from the Materials Project", "solid SrAl₂Se₄ from the Materials Project", "solid SrGa₂Se₄ from OQMD", "solid AlF₃ from the Materials Project", "solid GaSe from the Materials Project"]}}, "ground_state": {"method": "r²SCAN+rVV10", "program": "our DFT code", "energy_above_hull_meV_per_atom": 67, "magnetic_order": "none"}, "notes_on_the_results": {"notes": ["Charges from +1 to −1 were calculated, in a supercell of 54 atoms whose images lie 11.0 Å apart. There, at one mean-value k-point, away from Γ, VASP relaxed 13 defect structures with PBEsol, and then, with r²SCAN+rVV10, the best at each charge that the defect held. A relaxation stops, often at its first step in the second functional, once it is predicted to gain under 4 meV more in the first or 8 meV in the second, and that gain is counted. One that runs out of steps may have up to 50 meV left. The size correction (after Kumagai and Oba) uses a static permittivity of 12.5 to 16.3 by axis. Of three sites it is on the one that is lowest at a charge of +1, by 0.20 and 0.35 eV in PBEsol. Its other charges were started only there, and on another site its levels may differ. Of the five sites that Se has, only three were calculated.", "Aligned by the mean electrostatic potential, HSE06's valence-band top lies 0.32 eV below r²SCAN+rVV10's, and its conduction-band bottom 0.17 eV above r²SCAN+rVV10's, whose gap is 1.77 eV with the supercell's settings. Unless it is said below, a deep level stays put while those edges move, so its depth changes by that edge's shift.", "The level (+1/0) is shallow: no deeper state of its electron was found by a search that began in PBEsol, and a hydrogen-like model with a calculated band mass of 0.41 free-electron masses binds it by roughly 0.028 eV. No negative state was found to be stable in the gap (though the crossing (+1/−1) lies only 0.26 eV inside the conduction band).", "At a charge of +1, it has 1 Al at 1.79 Å and 1 Sr at 2.53 Å, where Se had 2 Al at 2.58 Å and 3 Sr at 3.15 Å (of which 2 Sr are now 3.49 to 3.85 Å away and 1 Al is now 3.85 Å away), and lies 1.0 Å off the site.", "At a charge of −1 it or the atoms near it can rearrange, but the best such structure that was found misses being stable by 0.54 eV where it comes nearest: it has 3 Sr at 2.39 to 2.55 Å, where Se had 2 Al at 2.58 Å and 3 Sr at 3.15 Å (of which 2 Al are now 3.41 to 3.65 Å away), and lies 1.0 Å off the site, and one Sr atom has moved 0.9 Å towards the defect's site.", "These energies put the crystal 67 meV per atom above its competing phases of other formulas, so it is taken as level with them, which narrows the chemical potentials' range or fixes them.", "F₂ is taken as no richer than at 1000 K and 1 bar, and all else is at 0 K. With the Fermi level less than 0.37 eV above the valence-band top its energy is below zero, so it would form until it had pushed the Fermi level back. No growth is in equilibrium with so unstable a crystal. Its own atoms' chemical potentials are on average 0.07 eV higher than those that are used, and one element's may be many times that, which would shift the formation energies, but not the levels."], "on_the_method": {"known_error": "Twenty donors' levels were 0.15 eV from measured ones on average, but the seven deeper than 0.1 eV were 0.4 off and the worst 1.4; formation energies were 0.5 eV off for Schottky and Frenkel pairs, nearly all in halides, and a like calculation of neutral oxygen vacancies was 0.8 eV off."}}, "run_times": {"this_property": ["Our DFT code, r²SCAN single point, 2 runs (18 atoms): 13 s (20 k-points) and 39 s (80 k-points) on 4 vCPUs (AMD EPYC).", "Our DFT code, r²SCAN single point with band energies (18 atoms, 20 k-points, bands at 48 k-points): 17 s on 16 vCPUs (AMD EPYC).", "Our DFT code, r²SCAN single point with band energies, 2 runs (18 atoms): 20 s (20 k-points, bands at 8 k-points) and 31 s (81 k-points, bands at 4 k-points) on 4 vCPUs (AMD EPYC).", "Our DFT code, HSE06 single point with band energies (18 atoms, 20 k-points, bands at 1 k-point): 3.3 min on 16 vCPUs (AMD EPYC).", "Our DFT code, r²SCAN DFPT Γ-point phonons, permittivity and Born charges with their ground state (18 atoms, 40 k-points, further k-points of its own for the field's response): 2.8 min on 16 vCPUs (AMD EPYC).", "pydefect, finite-size charge corrections, 15 runs: 2 to 3 s each on 4 vCPUs, summing to 40 s.", "Its runs, timed or not, include those on the perfect crystal, and any on an element, but not those behind its hull of competing phases."]}}